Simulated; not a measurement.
{"formula": "CaTe3O8", "space_group": "C2/c", "property": "point defect", "of": {"defect": "F on O's site", "site": ["O", "8f", 0.0989, 0.2415, 0.118]}, "method": {"name": "HSE06 supercell at one k-point, with the atoms held where r²SCAN left them after a search in PBEsol, and corrected for its size", "program": "VASP 6.6.1, with our DFT code for the band gap and the permittivities, and pydefect 0.10.1 for the correction", "known_error": "Twenty donors' levels were 0.13 eV from measured ones on average, but the eight deeper than 0.1 eV were 0.3 off and the worst 1.2."}, "notes": ["Only the nearest neighbours are listed, so longer bonds may be left out.", "The remaining notes are on the crystal's structure and ground state.", "The gap in r²SCAN is typically 20 to 30% too narrow, by our tests."], "caution": "Some of these results are doubtful; see the notes after them.", "values": {"host_band_gap_eV": 3.7, "stable_charges": [1, -1], "transition_levels": [{"charges": "+1/-1", "above_valence_band_eV": 2.24, "below_conduction_band_eV": 1.46}]}, "structure": {"cell": {"a": 12.58, "b": 5.693, "c": 10.031, "beta": 115.74}, "sites": [["Ca", "4e", 0, 0.4382, 0.25], ["Te", "4a", 0, 0, 0], ["Te", "8f", 0.2161, 0.0881, 0.858], ["O", "8f", 0.0804, 0.2181, 0.6619], ["O", "8f", 0.0989, 0.2415, 0.118], ["O", "8f", 0.1047, 0.0917, 0.4078], ["O", "8f", 0.1842, 0.3954, 0.9104]], "relaxed_in": "r²SCAN", "starting_structure": "a measured one from the Crystallography Open Database"}, "ground_state": {"method": "r²SCAN", "program": "our DFT code", "energy_above_hull_meV_per_atom": 0, "magnetic_order": "none"}, "notes_on_the_results": {"notes": ["Charges from +1 to −1 were calculated, in a supercell of 72 atoms whose images lie 10.0 Å apart. There, at one mean-value k-point, away from Γ, VASP relaxed twelve defect structures with PBEsol, and then, with r²SCAN, the best at each charge that the defect held. A relaxation stops, often at its first step in the second functional, once it is predicted to gain under 4 meV more in the first or 8 meV in the second, and that gain is counted. One that runs out of steps may have up to 50 meV left. The size correction (after Kumagai and Oba) uses a static permittivity of 12 to 32 by axis. Of three sites it is on the one that is lowest at a charge of +1, by 0.36 and 0.45 eV in PBEsol. Its other charges were started only there, and on another site its levels may differ. Of the four sites that O has, only three were calculated.", "VASP then ran HSE06 on three of the defect's structures and on the perfect cell, with the atoms held. Those are the states that were stable in r²SCAN or might become so, and the hybrid hasn't tested any other charge. The valence-band top is the perfect cell's highest level, moved by r²SCAN's step from its k-point to the true top, and the gap of 3.7 eV is HSE06's by our DFT code. These values leave out spin–orbit coupling, which narrows the ground state's gap by 0.04 eV.", "As the Fermi level rises through the gap, the defect's charge goes from +1 to −1. (+1/−1) lies 2.24 eV above the valence-band top and 1.46 eV below the conduction-band bottom. It takes more than one electron at once (negative U), and there the charge 0 lies 0.45 eV higher.", "Counting from the valence-band top, the study from r²SCAN's energies, in the same gap, has (+1/−1) at 2.28 eV.", "At a charge of +1, it has 1 Te at 1.99 Å, where O had 1 Te at 1.89 Å. At a charge of −1, it has 3 Te at 2.30 to 2.61 Å, 1 Ca at 2.32 Å and 2 O at 2.64 to 2.74 Å, where O had 2 Te at 1.89 to 2.43 Å and 1 Ca at 2.45 Å, and lies 0.8 Å off the site.", "HSE06 often makes so wide a gap too narrow, by a few tenths of an eV or, in the widest, by over 2 eV, so levels may lie further from one edge or both than is given, and one just inside the true gap may be missed.", "The remaining notes are on the crystal's structure and ground state.", "An estimate puts this formula's other structure higher. It rests on a stored DFT result in our DFT code's r²SCAN+rVV10, shifted by a fit to the scale of our DFT code's r²SCAN. Only the shift depends on a structure that a learned potential relaxed."]}, "run_times": {"this_property": ["Our DFT code, r²SCAN single point (24 atoms, 30 k-points): 16 s on 4 vCPUs (Intel Xeon).", "Our DFT code, HSE06 single point with band energies (24 atoms, 30 k-points, bands at 7 k-points): 4.0 min on 16 vCPUs (AMD EPYC).", "Our DFT code, r²SCAN single point with band energies (24 atoms, 60 k-points, bands at 4 k-points): 22 s on 4 vCPUs (AMD EPYC).", "Our DFT code, r²SCAN DFPT Γ-point phonons, permittivity and Born charges with their ground state (24 atoms, 30 k-points, further k-points of its own for the field's response): 2.4 min on 4 vCPUs (Intel Xeon 6975P-C).", "pydefect, finite-size charge corrections, 13 runs: 2 to 5 s each on 4 vCPUs, summing to 37 s.", "Its runs, timed or not, include those on the perfect crystal, and the semilocal search for the defect's structures."]}}